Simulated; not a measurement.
{"formula": "TbPO4", "space_group": "I4_1/amd", "property": "point defect", "of": {"defect": "Mg on Tb's site"}, "method": {"name": "DD-RSH-CAM supercell at one k-point, with the atoms held where r²SCAN left them after a search in PBEsol, and corrected for its size", "program": "VASP 6.6.1, with our DFT code for the band gap and the permittivities, and pydefect 0.10.1 for the correction", "known_error": "Four deep acceptors' levels were 0.4 to 1.2 eV deeper than measured."}, "notes": ["Charges from +1 to −1 were calculated, in a supercell of 72 atoms whose images lie 9.8 Å apart. There, at one mean-value k-point, away from Γ, VASP relaxed eight defect structures with PBEsol, and then, with r²SCAN, the best at each charge that the defect held. A relaxation stops, often at its first step in the second functional, once it is predicted to gain under 4 meV more in the first or 8 meV in the second, and that gain is counted. One that runs out of steps may have up to 50 meV left. The size correction (after Kumagai and Oba) uses a static permittivity of 8.1 to 9.1 by axis.", "A real Tb ion may take a hole itself, and turn tetravalent, so a state or level that has holes on other atoms may not be real.", "Only the nearest neighbours are listed, so longer bonds may be left out.", "In our tests on nine oxides of Zn, Cd or main-group metals, DD-RSH-CAM's gap was always wider than the measured one, by 0.7 eV on average. So this gap may be too wide, and levels may lie nearer one edge or both than is given.", "The remaining notes are on the crystal's structure and ground state.", "Tb is calculated as trivalent, with its 4f electrons held in the core, so their moment and levels are left out. Its PAW file is pslibrary's, regenerated with an added f projector that was set by agreement with VASP.", "Tb's filled 4f level can really lie above the anions' bands, and narrow the gap greatly.", "The gap in r²SCAN is usually too narrow, unless a real 4f level lies inside it."], "caution": "Some of these results are doubtful; see the notes after them.", "values": {"host_band_gap_eV": 10.0, "stable_charges": [0, -1], "further_charges_may_be_stable": true, "transition_levels": [{"charges": "0/-1", "above_valence_band_eV": 2.0, "below_conduction_band_eV": 8.0}]}, "structure": {"origin_choice": 2, "cell": {"a": 6.925, "c": 6.044}, "sites": [["Tb", "4a", 0, 0.75, 0.125], ["P", "4b", 0, 0.25, 0.375], ["O", "16h", 0, 0.0757, 0.2164]], "relaxed_in": "r²SCAN", "starting_structure": "a measured one from the Crystallography Open Database"}, "ground_state": {"method": "r²SCAN", "program": "our DFT code", "energy_above_hull_meV_per_atom": 0, "magnetic_order_without_4f_moments": "none"}, "notes_on_the_results": {"notes": ["VASP then ran DD-RSH-CAM on three of the defect's structures and on the perfect cell, with the atoms held. Those are the states that were stable in r²SCAN or might become so, and the hybrid hasn't tested any other charge. The valence-band top is the perfect cell's highest level, moved by r²SCAN's step from its k-point to the true top, and the gap of 10.0 eV is DD-RSH-CAM's by our DFT code. The 4f electrons of Tb are held in the core, so any band edge, level or trapping that they would bring is left out. DD-RSH-CAM's share of exact exchange falls from 100% at short range to 32% at long range, which is the inverse of the crystal's electronic permittivity, and is half way between at 0.3 Å.", "As the Fermi level rises through the gap, the defect's charge goes from 0 to −1. (0/−1) lies 2.00 eV above the valence-band top and 8.00 eV below the conduction-band bottom. No positive state was found to be stable in the gap (but no starting structure put a second hole into the first one's distortion).", "Counting from the valence-band top, the study from r²SCAN's energies, in HSE06's gap of 7.9 eV, has (0/−1) at 1.36 eV. That puts (0/−1) 6.52 eV below HSE06's conduction-band bottom. That study's energy at a charge of 0 isn't plain r²SCAN's, whose self-interaction tends to spread a carrier. The trapped hole's energy is taken from its orbital, as calculated in the same structure without that carrier.", "At a charge of −1, it has 8 O at 2.26 to 2.40 Å, where Tb had 8 O at 2.32 to 2.39 Å. At a charge of 0, with one unpaired electron and 89% of the atoms' spin on two O, it has 8 O at 2.17 to 2.61 Å, where Tb had 8 O at 2.32 to 2.39 Å, and lies 0.3 Å off the site.", "At a charge of 0, DD-RSH-CAM leaves a force of 0.9 eV/Å, net of any in the perfect cell, on an atom, so that state might gain up to some tenths of an eV by relaxing. With self-interaction taken out, the study in r²SCAN traps a hole 1.36 eV from the valence-band top, at a charge of 0. Methods can differ by half an eV or more on such a carrier, even on one structure.", "The remaining notes are on the crystal's structure and ground state.", "Only estimates put some other structures of this formula higher, so one may still be lower. They rest partly on a stored DFT result in VASP's r²SCAN, shifted by a fit to the scale of our DFT code's r²SCAN, and partly on a structure that a learned potential relaxed, and DFT didn't."]}, "run_times": {"this_property": ["Our DFT code, r²SCAN DFPT permittivity and Born charges with their ground state (12 atoms, 4×4×4 k-mesh): 31 s on 4 vCPUs (AMD EPYC 9R05).", "Our DFT code, RPA@r²SCAN dielectric matrix at one q-point with its ground state (12 atoms, 4 k-points, 1,301 empty bands, 150 eV screening cutoff): 25 s on 16 vCPUs (Intel Xeon).", "Our DFT code, DD-RSH-CAM single point (12 atoms, 32 k-points): 13 s on 16 vCPUs (Intel Xeon).", "Our DFT code, DD-RSH-CAM's screened stand-in single point with band energies (12 atoms, 32 k-points, bands at 2 k-points): 25 s on 16 vCPUs (Intel Xeon).", "Our DFT code, r²SCAN single point (12 atoms, 4×4×4 k-mesh): 8 s on 4 vCPUs (Intel Xeon).", "Our DFT code, HSE06 single point with band energies (12 atoms, 32 k-points, bands at 2 k-points): 18 s on 16 vCPUs (Intel Xeon).", "Our DFT code, r²SCAN single point with band energies (12 atoms, 5×5×5 k-mesh, bands at 4 k-points): 9 s on 4 vCPUs (Intel Xeon).", "Our DFT code, r²SCAN DFPT Γ-point phonons, permittivity and Born charges with their ground state (12 atoms, 4×4×4 k-mesh): 43 s on 16 vCPUs (AMD EPYC).", "pydefect, finite-size charge corrections, 15 runs: 2 to 3 s each on 4 vCPUs (AMD EPYC), summing to 31 s.", "Its runs, timed or not, include those on the perfect crystal, and the semilocal search for the defect's structures."]}}